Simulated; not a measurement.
{"formula": "C16H12F2N2O2", "space_group": "P-1", "property": "Bader charges", "method": {"name": "r²SCAN+rVV10, with Bader's analysis of the density", "program": "our DFT code", "known_error": "In our tests on over 100 crystals, our DFT code's and VASP's mean charges of an element differed by 0.01 e in the median, and by about 0.3 e at most, in perchlorates, where our DFT code's match a calculation with all the electrons."}, "notes": ["Sites are numbered by element in the order of the structure's list, and are given only where an element's atoms differ by 0.05 e or more.", "A Bader charge is not an oxidation state: in a salt it's usually smaller, and in an alloy it also counts how the atoms share the space.", "Our own script averages the atoms' charges, and gives any maximum of the density on a bond between two like atoms of a non-metal or metalloid to those atoms.", "The remaining notes are on the crystal's structure and ground state.", "In a crystal of molecules, the gap in r²SCAN+rVV10 was typically 35 to 45% narrower than by G₀W₀ in our tests."], "values": {"mean_charges_e": {"C": 0.3, "H": 0.14, "O": -1.2, "N": -1.33, "F": -0.69}, "charges_of_unlike_sites_e": {"C1": 1.11, "C2": 0.03, "C3": 0.44, "C4": 0.19, "C5": 0.88, "C6": 0.03, "C7": 0.01, "C8": 0.48, "C9": 0.03, "C10": 0.11, "C11": 0.0, "C12": -0.02, "C13": 0.04, "C14": 0.98, "C15": 0.01, "C16": 0.47, "H1": 0.08, "H2": 0.05, "H3": 0.06, "H4": 0.51, "H5": 0.04, "H6": 0.0, "H7": 0.51, "H8": 0.07, "H9": 0.13, "H10": 0.05, "H11": 0.04, "H12": 0.11}, "mean_basin_volumes_Å3": {"C": 9.0, "H": 6.0, "O": 16.3, "N": 18.2, "F": 15.9}}, "structure": {"cell": {"a": 8.757, "b": 8.643, "c": 9.723, "alpha": 75.36, "beta": 72.44, "gamma": 75}, "sites": [["C", "2i", 0.0037, 0.1791, 0.364], ["C", "2i", 0.0511, 0.1547, 0.7708], ["C", "2i", 0.099, 0.9967, 0.72], ["C", "2i", 0.1471, 0.7202, 0.6073], ["C", "2i", 0.1675, 0.5871, 0.5426], ["C", "2i", 0.1836, 0.1816, 0.8292], ["C", "2i", 0.1951, 0.6065, 0.925], ["C", "2i", 0.2206, 0.4866, 0.0445], ["C", "2i", 0.2514, 0.9046, 0.6944], ["C", "2i", 0.2872, 0.7374, 0.6592], ["C", "2i", 0.3142, 0.6058, 0.7921], ["C", "2i", 0.3512, 0.1408, 0.7249], ["C", "2i", 0.3579, 0.3624, 0.039], ["C", "2i", 0.3873, 0.9716, 0.6946], ["C", "2i", 0.4546, 0.4843, 0.7815], ["C", "2i", 0.4719, 0.366, 0.9048], ["H", "2i", 0.0273, 0.2534, 0.679], ["H", "2i", 0.0661, 0.8432, 0.1465], ["H", "2i", 0.084, 0.699, 0.9363], ["H", "2i", 0.1458, 0.2937, 0.4215], ["H", "2i", 0.1587, 0.3081, 0.8424], ["H", "2i", 0.1828, 0.1039, 0.9377], ["H", "2i", 0.2455, 0.1125, 0.3641], ["H", "2i", 0.3552, 0.2249, 0.6187], ["H", "2i", 0.3775, 0.2718, 0.135], ["H", "2i", 0.4006, 0.7245, 0.5722], ["H", "2i", 0.4499, 0.1527, 0.7656], ["H", "2i", 0.4487, 0.5163, 0.319], ["O", "2i", 0.0305, 0.0484, 0.2983], ["O", "2i", 0.4717, 0.1069, 0.3357], ["N", "2i", 0.1378, 0.1899, 0.3948], ["N", "2i", 0.1893, 0.4745, 0.489], ["F", "2i", 0.1072, 0.4916, 0.1735], ["F", "2i", 0.3915, 0.752, 0.1057]], "relaxed_in": "r²SCAN+rVV10", "starting_structure": "a measured one from the Crystallography Open Database"}, "ground_state": {"method": "r²SCAN+rVV10", "program": "our DFT code", "energy_above_hull_meV_per_atom": 307, "magnetic_order": "none"}, "notes_on_the_results": {"notes": ["The basins leave out 5% of the cell, where the density is under 0.001 electrons per bohr³.", "The remaining notes are on the crystal's structure and ground state.", "Its volume ends 7% smaller than in the measured structure from which it began. The calculation leaves out thermal and zero-point expansion."]}, "run_times": {"this_property": ["Our DFT code, r²SCAN+rVV10 single point with Bader charges (68 atoms, 72 k-points): 1.8 min on 16 vCPUs (Intel Xeon)."]}}